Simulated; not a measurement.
{"material": "amorphous SiO₂/largely crystalline HfO₂ with an oxide layer of 75% Ge and 25% Nb", "family": "dipole layers between amorphous silica and largely crystalline hafnia", "design": {"dopant": "Nb", "codopant": "Ge", "share": 75}, "added_cations_1e14_per_cm2": {"Ge": 5.44, "Nb": 1.81}, "method": "Learned potentials made this structure. NEP89 quenched the two films, and PET-MAD relaxed them, and then, with every mass set to 25 u, melted the middle of the stack at 5000 K, held it at 3200 K for 4.5 ps, cooled it to 1400 K in 9 ps and then to 100 K, and relaxed it. r²SCAN at 500 eV (PAW, Γ point, dipole correction) then relaxed it for up to 12 steps, towards 0.12 eV/Å. Atoms tagged 0 stayed where the potentials put them, and those tagged 2 moved as one body. The undoped stacks' and crystalline oxides' values were calculated beforehand in the DFT code, with the same PAW files. A threshold shift is the vacuum step of a blank, which is the same stack with a layer of HfO₂, less this stack's.", "check_against_measurements": "This method missed its check: for six elements, differences between mean shifts were 0.32 V off, where 0.25 was allowed and predicting no change gives 0.44. That supports a large change's direction, and not its size. The other quantities are unchecked. No measured shift was compared for Ge. No measured shift was compared for Nb.", "limits": "There is no silicon channel, gate metal or fixed charge, and the layer was put at the interface by hand. The potentials have no explicit long-range electrostatics. PET-MAD's energies favour large dipoles more than r²SCAN's do, so it probably exaggerates differences between layers. The slab's free faces can set its gap. The melt's height is fixed by an assumed volume for each oxide, which the added thickness mostly repeats.", "note": "This is one small glass. Its step scatters from glass to glass by 0.6 to 1.2 V, depending on the layer, so only the mean of many is a prediction. A state's shares are as the DFT code divides it among the atoms, and another division would give other shares.", "zero_of_the_shifts": "The blank only adds HfO₂ to HfO₂, which should shift nothing, yet its vacuum step lies 0.26 ± 0.05 V from that of the stack with no layer, for an unknown cause. So the zero of these shifts is unsure by about that much, and those from the blank were mostly more negative than the measured ones. This layer's mean shift is negative from the blank and positive from the stack with no layer, so the calculation doesn't show which way it moves a threshold.", "threshold_shift_of_all_cells_V": {"mean": -0.084, "standard_error": 0.078, "cells": 128, "mean_from_the_stack_with_no_layer": 0.18}, "r2SCAN": {"vacuum_step_hafnia_less_silica_eV": -0.729, "slab_gap_eV": 3.079, "highest_filled_state_shares": {"O": 0.95, "Si": 0.0, "Hf": 0.05, "Ge": 0.0, "Nb": 0.0}, "lowest_empty_state_shares": {"O": 0.33, "Si": 0.0, "Hf": 0.04, "Ge": 0.04, "Nb": 0.6}, "threshold_shift_V": -0.666, "largest_force_left_eV_per_angstrom": 0.071, "dopants": {"Ge": {"effective_coordination_number": 4.1, "oxygen_bond_angstrom": 1.767, "share_of_its_oxygens_on_Si": 0.21, "share_of_its_oxygens_on_Hf": 0.67}, "Nb": {"effective_coordination_number": 4.91, "oxygen_bond_angstrom": 1.928, "share_of_its_oxygens_on_Si": 0.0, "share_of_its_oxygens_on_Hf": 0.56}}, "Si_O_Si_bridges": 43, "oxygens_on_one_Si": 10, "O_O_bonds": 0}, "structure_from_the_learned_potentials": {"cell_angstrom": [10.5, 10.5, 29.0], "elements": "O O Si O Si O O O O O Si Si O O O O O O O Si O O Si O O O O O Si O O O O Si O Si O Si O O Si O O O Si O O O Si O Si Si Si Si Si O O O O O O O O O Si Si Si Si O Si O Si O O O Hf O O O O O O O Hf Hf O O O O O Hf Hf O O O O O O Hf Hf O O Hf O Hf O O Hf Hf O Hf Hf O O Hf O Hf O O Hf O O O O O O Hf O Hf O O Hf O O O Hf O Hf Hf O O Hf Hf O O O O Ge O O O Ge O O Nb O O Ge O O O Ge O Ge Nb O O O Ge", "tags": "1110110010000111110001001100101010111010100110110100000000110000011111112122121211122221112122111121111112211221122212222121222211221112112221121111111111111111111111111", "positions_angstrom": [[8.962, 10.4, 17.905], [10.27, 4.697, 9.43], [1.333, 0.679, 9.171], [2.556, 7.418, 8.582], [2.832, 0.694, 14.282], [5.48, 9.942, 12.606], [2.048, 0.667, 7.755], [3.734, 3.728, 5.822], [1.304, 9.638, 9.69], [0.396, 8.59, 7.538], [4.088, 7.032, 8.232], [5.14, 9.681, 6.703], [4.251, 5.845, 7.145], [2.34, 1.454, 10.178], [2.969, 1.386, 12.83], [9.352, 3.654, 11.733], [0.116, 7.348, 9.722], [1.009, 5.796, 11.52], [7.866, 5.01, 7.433], [4.957, 4.532, 6.506], [5.914, 10.472, 7.905], [10.395, 1.464, 9.012], [1.022, 4.642, 8.396], [4.654, 8.32, 7.442], [8.345, 10.42, 8.86], [6.566, 9.059, 10.191], [7.579, 8.41, 7.733], [7.849, 2.363, 8.172], [9.481, 2.073, 11.993], [9.134, 9.117, 5.661], [9.062, 1.697, 13.525], [1.551, 3.405, 7.484], [7.265, 4.189, 9.882], [1.189, 8.236, 8.886], [5.98, 2.027, 13.112], [10.263, 5.988, 10.489], [3.541, 8.068, 11.625], [7.139, 3.821, 8.252], [3.76, 5.499, 11.535], [9.204, 5.132, 5.29], [2.316, 4.949, 11.057], [6.347, 9.361, 5.628], [3.873, 10.435, 6.03], [2.293, 4.888, 9.414], [5.76, 0.571, 13.746], [7.524, 7.031, 5.546], [9.103, 7.046, 17.789], [2.176, 3.529, 11.751], [2.306, 0.413, 6.172], [4.444, 0.586, 14.773], [7.704, 5.474, 5.884], [7.001, 9.549, 8.728], [0.225, 5.644, 5.677], [2.143, 3.384, 5.942], [7.676, 8.526, 6.108], [5.615, 3.677, 7.723], [6.231, 4.824, 5.478], [2.024, 1.841, 5.438], [4.908, 6.778, 9.584], [8.508, 1.494, 10.822], [0.423, 7.21, 5.221], [0.58, 5.734, 7.271], [1.295, 9.807, 5.506], [1.266, 4.502, 5.113], [0.193, 8.676, 5.946], [4.511, 6.878, 11.148], [8.038, 4.533, 11.28], [8.774, 1.405, 9.19], [8.765, 6.001, 11.129], [6.425, 3.46, 13.773], [7.064, 4.342, 12.568], [2.013, 1.955, 11.671], [9.103, 6.91, 22.052], [0.196, 8.34, 19.545], [7.354, 9.663, 23.826], [5.606, 8.374, 23.446], [3.727, 0.134, 20.157], [2.108, 4.391, 21.863], [4.348, 8.106, 20.166], [3.858, 1.98, 23.885], [2.186, 6.78, 14.094], [7.28, 0.293, 20.251], [5.592, 8.549, 17.995], [9.11, 3.132, 23.451], [0.355, 0.547, 22.352], [5.612, 4.382, 21.866], [0.359, 1.981, 23.88], [0.479, 1.507, 11.914], [0.34, 0.258, 20.249], [7.557, 3.038, 19.942], [9.104, 8.375, 23.445], [9.011, 9.705, 19.776], [3.851, 9.665, 23.82], [7.355, 7.223, 23.873], [1.766, 4.181, 15.185], [9.507, 4.538, 17.807], [3.622, 5.418, 20.206], [10.081, 1.916, 16.318], [7.355, 5.792, 22.346], [5.156, 4.696, 16.426], [1.779, 4.596, 18.13], [9.575, 4.282, 15.02], [5.528, 9.743, 19.737], [5.091, 0.557, 17.836], [1.85, 9.682, 19.584], [3.853, 7.225, 23.872], [3.856, 4.42, 23.818], [2.198, 3.646, 19.815], [1.741, 2.921, 16.668], [0.351, 9.666, 23.817], [3.854, 5.794, 22.346], [7.121, 7.08, 18.325], [2.409, 7.524, 18.537], [7.36, 1.978, 23.887], [3.856, 0.547, 22.358], [0.357, 4.421, 23.814], [3.364, 8.205, 13.62], [5.609, 9.633, 21.868], [2.106, 6.913, 22.048], [5.61, 3.129, 23.453], [2.108, 1.661, 22.064], [3.816, 3.068, 16.6], [5.605, 6.907, 22.056], [7.198, 5.632, 16.546], [2.103, 9.637, 21.862], [9.108, 4.386, 21.863], [2.108, 3.132, 23.448], [5.609, 1.658, 22.071], [5.582, 9.614, 16.298], [8.025, 8.849, 12.856], [9.106, 1.661, 22.067], [7.357, 0.544, 22.359], [0.625, 6.385, 16.426], [0.232, 5.563, 20.195], [7.415, 5.66, 19.914], [2.104, 8.377, 23.442], [7.318, 8.491, 16.246], [5.984, 4.131, 19.748], [0.355, 5.796, 22.341], [7.36, 4.419, 23.821], [9.1, 9.636, 21.866], [9.278, 3.989, 19.797], [0.555, 6.598, 18.534], [0.356, 7.225, 23.868], [9.016, 7.069, 14.84], [5.293, 5.929, 18.353], [2.258, 9.72, 14.012], [10.306, 0.129, 16.855], [0.361, 2.894, 19.953], [7.333, 2.975, 15.09], [6.86, 10.487, 14.81], [6.584, 8.747, 11.889], [7.486, 8.371, 19.73], [5.836, 3.347, 17.85], [8.423, 8.786, 14.76], [5.301, 4.338, 14.482], [2.481, 2.018, 18.405], [4.338, 2.154, 18.11], [9.881, 9.803, 15.335], [1.973, 1.394, 15.401], [5.879, 7.139, 12.035], [2.07, 5.839, 15.535], [4.671, 8.404, 15.095], [9.051, 2.617, 15.013], [9.093, 5.629, 16.289], [1.278, 10.172, 17.642], [4.259, 2.922, 19.77], [3.62, 5.938, 16.341], [3.897, 6.801, 19.15]]}, "structure_after_r2SCAN": {"cell_angstrom": [10.5, 10.5, 29.0], "elements": "O O Si O Si O O O O O Si Si O O O O O O O Si O O Si O O O O O Si O O O O Si O Si O Si O O Si O O O Si O O O Si O Si Si Si Si Si O O O O O O O O O Si Si Si Si O Si O Si O O O Hf O O O O O O O Hf Hf O O O O O Hf Hf O O O O O O Hf Hf O O Hf O Hf O O Hf Hf O Hf Hf O O Hf O Hf O O Hf O O O O O O Hf O Hf O O Hf O O O Hf O Hf Hf O O Hf Hf O O O O Ge O O O Ge O O Nb O O Ge O O O Ge O Ge Nb O O O Ge", "tags": "1110110010000111110001001100101010111010100110110100000000110000011111112122121211122221112122111121111112211221122212222121222211221112112221121111111111111111111111111", "positions_angstrom": [[8.538, 10.511, 17.789], [10.245, 4.682, 9.41], [1.296, 0.676, 9.153], [2.556, 7.418, 8.582], [2.535, 0.736, 14.217], [5.2, 10.044, 12.472], [2.048, 0.667, 7.755], [3.734, 3.728, 5.822], [1.289, 9.642, 9.688], [0.396, 8.59, 7.538], [4.088, 7.032, 8.232], [5.14, 9.681, 6.703], [4.251, 5.845, 7.145], [2.239, 1.508, 10.163], [2.814, 1.409, 12.778], [9.214, 3.709, 11.766], [0.093, 7.344, 9.688], [0.902, 5.813, 11.51], [7.866, 5.01, 7.433], [4.957, 4.532, 6.506], [5.914, 10.472, 7.905], [10.361, 1.449, 8.982], [1.022, 4.642, 8.396], [4.654, 8.32, 7.442], [8.343, 10.4, 8.894], [6.444, 9.061, 10.141], [7.579, 8.41, 7.733], [7.849, 2.363, 8.172], [9.338, 2.122, 11.984], [9.134, 9.117, 5.661], [8.825, 1.717, 13.471], [1.551, 3.405, 7.484], [7.2, 4.202, 9.862], [1.189, 8.236, 8.886], [5.659, 2.107, 12.999], [10.185, 5.993, 10.449], [3.352, 8.074, 11.515], [7.139, 3.821, 8.252], [3.658, 5.526, 11.588], [9.204, 5.132, 5.29], [2.224, 4.982, 11.076], [6.347, 9.361, 5.628], [3.873, 10.435, 6.03], [2.264, 4.907, 9.432], [5.444, 0.654, 13.64], [7.524, 7.031, 5.546], [8.635, 7.071, 17.652], [2.055, 3.567, 11.756], [2.306, 0.413, 6.172], [4.149, 0.636, 14.71], [7.704, 5.474, 5.884], [7.001, 9.549, 8.728], [0.225, 5.644, 5.677], [2.143, 3.384, 5.942], [7.676, 8.526, 6.108], [5.615, 3.677, 7.723], [6.231, 4.824, 5.478], [2.024, 1.841, 5.438], [4.861, 6.741, 9.603], [8.419, 1.548, 10.78], [0.423, 7.21, 5.221], [0.58, 5.734, 7.271], [1.295, 9.807, 5.506], [1.266, 4.502, 5.113], [0.193, 8.676, 5.946], [4.385, 6.9, 11.144], [7.92, 4.582, 11.272], [8.747, 1.402, 9.181], [8.675, 6.029, 11.061], [6.124, 3.53, 13.667], [6.874, 4.396, 12.506], [1.87, 2.006, 11.64], [8.597, 6.904, 21.914], [-0.308, 8.363, 19.389], [6.848, 9.657, 23.688], [5.1, 8.368, 23.308], [3.232, 0.119, 20.011], [1.602, 4.384, 21.724], [3.93, 8.08, 20.01], [3.352, 1.974, 23.746], [1.767, 6.881, 13.977], [6.78, 0.301, 20.105], [5.13, 8.571, 17.834], [8.604, 3.126, 23.312], [-0.151, 0.54, 22.213], [5.106, 4.376, 21.727], [-0.147, 1.974, 23.741], [0.338, 1.571, 11.907], [-0.142, 0.264, 20.115], [7.078, 3.042, 19.813], [8.598, 8.369, 23.306], [8.532, 9.749, 19.643], [3.345, 9.658, 23.682], [6.849, 7.217, 23.734], [1.354, 4.248, 15.012], [9.055, 4.588, 17.68], [3.102, 5.437, 20.062], [9.732, 1.978, 16.236], [6.849, 5.785, 22.208], [4.713, 4.751, 16.289], [1.306, 4.634, 17.989], [9.192, 4.341, 14.918], [5.042, 9.751, 19.589], [4.63, 0.597, 17.699], [1.368, 9.671, 19.474], [3.347, 7.219, 23.734], [3.35, 4.414, 23.68], [1.716, 3.667, 19.674], [1.296, 3.008, 16.516], [-0.155, 9.66, 23.678], [3.348, 5.787, 22.208], [6.645, 7.094, 18.202], [1.917, 7.554, 18.434], [6.854, 1.972, 23.749], [3.35, 0.54, 22.22], [-0.149, 4.415, 23.675], [3.024, 8.234, 13.505], [5.103, 9.627, 21.729], [1.6, 6.907, 21.91], [5.104, 3.122, 23.314], [1.602, 1.654, 21.926], [3.38, 3.14, 16.452], [5.099, 6.901, 21.918], [6.736, 5.678, 16.416], [1.597, 9.63, 21.724], [8.602, 4.379, 21.724], [1.602, 3.126, 23.31], [5.103, 1.651, 21.932], [5.201, 9.675, 16.176], [7.791, 9.009, 12.787], [8.6, 1.655, 21.928], [6.851, 0.538, 22.221], [0.177, 6.442, 16.293], [-0.262, 5.574, 20.061], [6.921, 5.668, 19.777], [1.598, 8.371, 23.303], [6.951, 8.6, 16.175], [5.515, 4.128, 19.615], [-0.151, 5.789, 22.202], [6.854, 4.413, 23.682], [8.594, 9.63, 21.727], [8.802, 3.996, 19.656], [0.067, 6.612, 18.404], [-0.15, 7.219, 23.73], [8.57, 7.121, 14.724], [4.809, 5.942, 18.212], [1.96, 9.775, 13.895], [9.916, 0.196, 16.782], [-0.118, 2.908, 19.801], [6.99, 2.984, 14.986], [6.539, 10.548, 14.695], [6.352, 8.853, 11.846], [7.033, 8.391, 19.57], [5.388, 3.378, 17.708], [8.068, 8.878, 14.7], [4.99, 4.416, 14.348], [2.016, 2.072, 18.23], [3.873, 2.197, 17.956], [9.553, 9.85, 15.265], [1.625, 1.455, 15.273], [5.708, 7.231, 12.059], [1.616, 5.906, 15.394], [4.344, 8.448, 14.938], [8.71, 2.671, 14.928], [8.631, 5.697, 16.153], [0.878, 10.197, 17.537], [3.784, 2.934, 19.629], [3.169, 5.99, 16.197], [3.412, 6.805, 18.996]]}, "run_times": ["melt and quench of 2 cells with the learned potential PET-MAD, 64 runs (169 atoms): 3,325 to 6,371 s each on 4 vCPUs (AMD EPYC, Intel Xeon).", "r²SCAN relaxation, 128 runs (169 atoms): 109 to 1,990 s each on 16 vCPUs (AMD EPYC, Intel Xeon).", "HSE06 single point, 4 runs (169 atoms): 419 to 728 s each on 16 vCPUs (AMD EPYC, Intel Xeon)."]}